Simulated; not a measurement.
{"formula": "Ti3Zn3C", "space_group": "Fd-3m", "property": "relaxed structure and formation energy", "method": {"name": "r²SCAN", "program": "dft", "known_error": "On alloys and other crystals with few anions or none in our tests, it missed measured formation enthalpies by 0.05 eV per atom and volumes by 1.5% on average. Its competing phases and elements may have used one too. Put on one zero, their energies agreed within 0.13 meV per atom in nine of ten, but about one magnetic run in fifty ended in another state."}, "notes": ["A learned potential took the relaxation's first steps, and DFT finished it. No distortion of lower symmetry was looked for, except any that an order of spins or orbitals brings, so the crystal may be unstable against one.", "The hull is built from a list of measured and predicted phases of these elements, in the same method. Most of those were relaxed by a learned potential and then loosely by DFT, which in a few left the potential's cell as it was.", "In our tests the cohesive energies of 22 transition metals missed by 0.4 eV per atom on average, and a compound carries its elements' errors in proportion.", "The states at the Fermi level are averaged over about 0.1 eV.", "A label such as Zn1 counts that element's sites, in the structure's order.", "The formation energy is relative to ω-Ti (lower in r²SCAN than its usual form), hcp Zn and graphite.", "Our list of phases has no other structure of this formula, so none was compared."], "caution": "Some of these results are doubtful; see the notes after them.", "structure": {"origin_choice": 2, "cell": {"a": 11.499}, "sites": [["Ti", "48f", 0.4417, 0.125, 0.125], ["Zn", "16c", 0, 0, 0], ["Zn", "32e", 0.2088, 0.2088, 0.2088], ["C", "16d", 0.5, 0.5, 0.5]], "relaxed_in": "r²SCAN", "before_relaxation": {"source": "a calculated one from the Materials Project", "space_group": "Fd-3m", "origin_choice": 2, "cell": {"a": 11.51}, "sites": [["Ti", "48f", 0.4418, 0.125, 0.125], ["Zn", "16c", 0, 0, 0], ["Zn", "32e", 0.2089, 0.2089, 0.2089], ["C", "16d", 0.5, 0.5, 0.5]]}}, "values": {"formation_energy_eV_per_atom": -0.521, "energy_above_hull_meV_per_atom": 0, "cohesive_energy_eV_per_atom": 4.25, "band_gap_eV": 0.0, "states_at_fermi_level_per_eV_per_atom": 0.52, "unenhanced_sommerfeld_coefficient_mJ_per_K2_per_mol_of_atoms": 1.23, "density_g_per_cm3": 6.15, "volume_Å3_per_atom": 13.57, "magnetic_order": "ferromagnetic", "kind_of_order_is_decided_in_this_method": true, "net_moment_μB_per_formula_unit": 0.98, "dimensions_of_bonding": 3, "is_polar": false, "nearest_neighbours_Å": {"Ti–C": 2.14, "Zn–Zn": 2.49}, "neighbours": {"Ti": "2 C at 2.14 Å (143° apart), 6 Zn (2 at 2.71 and 4 at 3.00 Å) and 8 Ti (4 at 2.98 and 4 at 3.07 Å)", "Zn1": "6 Zn at 2.49 Å and 6 Ti at 3.00 Å [icosahedron]", "Zn2": "6 Zn (3 at 2.49 and 3 at 2.73 Å) and 6 Ti (3 at 2.71 and 3 at 3.00 Å)", "C": "6 Ti at 2.14 Å [CTi₆ octahedron]"}, "lowest_mixture_of_other_formulas": [{"formula": "TiZn2", "space_group": "P6_3/mmc", "share_of_atoms": 0.643, "formation_energy_eV_per_atom": -0.29, "structure_is_from": "the Materials Project"}, {"formula": "Ti3C2", "space_group": "Fddd", "share_of_atoms": 0.357, "formation_energy_eV_per_atom": -0.903, "structure_is_from": "Alexandria"}], "energy_above_that_mixture_meV_per_atom": -11}, "notes_on_the_results": {"notes": ["The relaxed crystal is itself among the listed phases, one from the Materials Project, and the Materials Project or the COD lists a sample in its space group.", "DFT often gives a metal weak moments that the real one lacks, so this one's may not be real."]}, "run_times": {"relaxation_and_ground_state": ["The learned potential PET-MAD, first guess at the structure, which DFT may not use (28 atoms): 17 s on 4 vCPUs (AMD EPYC).", "r²SCAN single point, 2 runs (28 atoms): 12 s (5×5×5 k-mesh, light settings) and 16 s (3×3×3 k-mesh, spin-polarised) on 4 vCPUs (AMD EPYC).", "r²SCAN single point, 9 runs (spin-polarised): from 6 s (28 atoms, 128 k-points, light settings) to 55 s (56 atoms, 64 k-points, light settings) on 16 vCPUs (AMD EPYC), summing to 3.2 min.", "r²SCAN relaxation, 4 runs (spin-polarised): from 22 s (28 atoms, 5×5×5 k-mesh, 5 steps) to 3.4 min (56 atoms, 108 k-points, 2 steps) on 16 vCPUs (AMD EPYC), summing to 9.7 min.", "r²SCAN single point with band energies (28 atoms, 6×6×6 k-mesh, bands at 29 k-points, spin-polarised): 25 s on 16 vCPUs (AMD EPYC).", "Together these used 3.6 vCPU-hours."]}}